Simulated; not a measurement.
{"formula": "Hg2P2O7·2H2O", "space_group": "P-1", "property": "point defect", "of": {"defect": "Ag on Hg's site", "site": ["Hg", "2i", 0.1938, 0.2275, 0.0246]}, "method": {"name": "DD-RSH-CAM supercell at one k-point, with the atoms held where r²SCAN left them after a search in PBEsol, and corrected for its size, with a higher spin's energy counted from its closed shell's by a second code", "program": "VASP 6.6.1, with our DFT code for the band gap and the permittivities, our DFT code for the energy of a higher spin against its closed shell, and pydefect 0.10.1 for the correction", "known_error": "Four deep acceptors' levels were 0.4 to 1.2 eV deeper than measured. None of those checks against measurement had a state whose energy was counted from its closed shell's by a second code, as one is here."}, "notes": ["Where Ag has a partly filled d or f shell, its levels are less sure, since its structures and spins come from semilocal functionals, and a hybrid too can misplace such a shell.", "The remaining notes are on the crystal's structure and ground state.", "The gap in r²SCAN is typically 20 to 30% too narrow, by our tests."], "caution": "Some of these results are doubtful; see the notes after them.", "structure": {"cell": {"a": 6.949, "b": 7.444, "c": 7.968, "alpha": 84.65, "beta": 75.13, "gamma": 72.69}, "sites": [["Hg", "2i", 0.1938, 0.2275, 0.0246], ["Hg", "2i", 0.2571, 0.6398, 0.255], ["H", "2i", 0.1737, 0.279, 0.5143], ["H", "2i", 0.189, 0.1088, 0.6444], ["H", "2i", 0.2051, 0.0384, 0.3721], ["H", "2i", 0.4246, 0.9646, 0.2493], ["P", "2i", 0.2244, 0.5351, 0.6875], ["P", "2i", 0.3306, 0.7965, 0.86], ["O", "2i", 0.0072, 0.4321, 0.2269], ["O", "2i", 0.1171, 0.1725, 0.555], ["O", "2i", 0.1622, 0.7646, 0.018], ["O", "2i", 0.2718, 0.4866, 0.4975], ["O", "2i", 0.2746, 0.7331, 0.694], ["O", "2i", 0.2783, 0.9738, 0.2605], ["O", "2i", 0.3109, 0.0068, 0.8211], ["O", "2i", 0.3613, 0.3874, 0.7841], ["O", "2i", 0.4526, 0.315, 0.1316]], "relaxed_in": "r²SCAN", "starting_structure": "a measured one from the Crystallography Open Database"}, "values": {"host_band_gap_eV": 5.89, "stable_charges": [1, 0, -1], "transition_levels": [{"charges": "+1/0", "above_valence_band_eV": 0.89, "below_conduction_band_eV": 4.99}, {"charges": "0/-1", "above_valence_band_eV": 2.82, "below_conduction_band_eV": 3.06}]}, "ground_state": {"method": "r²SCAN", "program": "our DFT code", "energy_above_hull_meV_per_atom": 5, "magnetic_order": "none"}, "notes_on_the_results": {"notes": ["Charges from +1 to −3 were calculated, in a supercell of 102 atoms whose images lie 10.4 Å apart. There, at one mean-value k-point, away from Γ, VASP relaxed 17 defect structures with PBEsol, and then, with r²SCAN, the best at each charge that the defect held. A relaxation stops, often at its first step in the second functional, once it is predicted to gain under 4 meV more in the first or 8 meV in the second, and that gain is counted. One that runs out of steps may have up to 50 meV left. The size correction (after Kumagai and Oba) uses a static permittivity of 7.5 to 12.1 by axis. Of two sites it is on the one that is lowest at a charge of −1, by 0.17 eV in PBEsol. Its other charges were started only there, and on another site its levels may differ.", "VASP then ran DD-RSH-CAM on three of the defect's structures and on the perfect cell, with the atoms held. Those are the states that were stable in r²SCAN or might become so, with any other spin that lay lowest in PBEsol but that neither of the two could hold, and the hybrid hasn't tested any other charge. The valence-band top is the perfect cell's highest level, moved by r²SCAN's step from its k-point to the true top, and the gap of 5.9 eV is DD-RSH-CAM's by our DFT code. These values leave out spin–orbit coupling, which narrows the ground state's gap by 0.03 eV. DD-RSH-CAM's share of exact exchange falls from 100% at short range to 32% at long range, which is the inverse of the crystal's electronic permittivity, and is half way between at 0.3 Å.", "As the Fermi level rises through the gap, the defect's charge goes from +1 to 0, then −1. (+1/0) lies 0.89 eV above the valence-band top and 4.99 eV below the conduction-band bottom. (0/−1) lies 2.82 eV above the valence-band top and 3.06 eV below the conduction-band bottom.", "At a charge of −1, it has 6 O at 2.35 to 2.64 Å, where Hg had 6 O at 2.19 to 2.59 Å. At a charge of 0, with one unpaired electron and 67% of the atoms' spin on one Ag, it has 6 O at 2.12 to 2.57 Å, where Hg had 6 O at 2.19 to 2.59 Å. At a charge of +1, with two unpaired electrons and 63% of the atoms' spin on one Ag and one O, it has 6 O at 2.14 to 2.37 Å, where Hg had 6 O at 2.19 to 2.59 Å.", "Where a closed shell's last filled and first empty orbitals lay close in energy and were at least partly localised, our DFT code relaxed it in r²SCAN both without spin and as a triplet. For the charge of +1, where they lay 0.28 eV apart, the triplet was then relaxed in VASP too, and there it lies 0.02 eV lower than the closed shell, and so takes its place. So the spin at +1 is unsure in r²SCAN. Our DFT code then ran DD-RSH-CAM on both spins, each held at its own structure in r²SCAN. The higher spin's energy is VASP's for the closed shell plus our DFT code's difference, and its atoms' spins are our DFT code's, by Hirshfeld's partition. In DD-RSH-CAM the triplet at +1 is 0.17 eV lower than the closed shell, and takes its place. No state with opposed spins and no net moment was sought.", "At a charge of +1, DD-RSH-CAM leaves a force of 4.1 eV/Å, net of any in the perfect cell, on an atom, so that state might gain up to some tenths of an eV by relaxing.", "Each charge's spin was chosen at a k-point that splits degenerate levels, and in PBEsol unless another came close there or a triplet was run as above, so a higher one may be the true one. Only the nearest neighbours are listed, so longer bonds may be left out.", "In the study in r²SCAN, the last hole at a charge of +1 is bound hardly more deeply, if at all, than one that traps itself in the perfect crystal, which gains 0.68 eV with its self-interaction avoided. So it may belong or pass to the host, and that charge may not be stable. In our tests on nine oxides of Zn, Cd or main-group metals, DD-RSH-CAM's gap was always wider than the measured one, by 0.7 eV on average. So this gap may be too wide, and levels may lie nearer one edge or both than is given."]}, "run_times": {"this_property": ["Our DFT code, r²SCAN DFPT permittivity and Born charges with their ground state (34 atoms, 48 k-points, further k-points of its own for the field's response): 2.2 min on 16 vCPUs (Intel Xeon).", "Our DFT code, RPA@r²SCAN dielectric matrix at one q-point with its ground state (34 atoms, 2 k-points, 1,586 empty bands, 150 eV screening cutoff): 78 s on 16 vCPUs (Intel Xeon).", "Our DFT code, DD-RSH-CAM single point (34 atoms, 36 k-points): 4.0 min on 32 vCPUs (Intel Xeon).", "Our DFT code, DD-RSH-CAM's screened stand-in single point with band energies (34 atoms, 36 k-points, bands at 1 k-point): 3.9 min on 32 vCPUs (Intel Xeon).", "Our DFT code, r²SCAN single point, 2 runs (34 atoms): 8 s (36 k-points) and 19 s (120 k-points) on 16 vCPUs.", "Our DFT code, HSE06 single point with band energies (34 atoms, 36 k-points, bands at 1 k-point): 2.5 min on 32 vCPUs (AMD EPYC).", "Our DFT code, r²SCAN single point with band energies (34 atoms, 60 k-points, bands at 4 k-points): 10 s on 16 vCPUs (AMD EPYC).", "Our DFT code, r²SCAN DFPT Γ-point phonons, permittivity and Born charges with their ground state (34 atoms, 48 k-points, further k-points of its own for the field's response): 2.9 min on 16 vCPUs (AMD EPYC).", "pydefect, finite-size charge corrections, 21 runs: 2 to 5 s each on 4 vCPUs, summing to 63 s.", "Our DFT code, r²SCAN relaxation of a supercell's atoms, to compare its spins, 2 runs (102 atoms, 1 k-point): 3.8 min (4 steps) and 13 min (spin-polarised, 7 steps) on 4 vCPUs (Intel Xeon).", "Our DFT code, DD-RSH-CAM single point of a supercell, to compare its spins, 2 runs (102 atoms, 1 k-point): 12 min and 38 min (spin-polarised) on 4 vCPUs (Intel Xeon).", "Its runs, timed or not, include those on the perfect crystal, and the semilocal search for the defect's structures."]}}